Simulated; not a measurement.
{"material": "amorphous Ta₀.₇Zn₀.₃O₁.₄₉N₀.₃₇ on GaN", "family": "amorphous insulators on GaN and silicon carbide", "design": {"channel": "GaN", "host": "Ta", "guest": "Zn", "share": 0.3, "nitrogen": 0.2}, "what": "one periodic stack of amorphous Ta₀.₇Zn₀.₃O₁.₄₉N₀.₃₇ and GaN(0001), with two interfaces", "formula": "Ga120Ta28Zn12H18N136O67", "method": "Quenched from the melt with the learned potential PET-MAD, and partly relaxed in r²SCAN with the channel's inner planes held. The barriers use this stack's line-up, HSE06 edges for the channel, and dielectric-dependent PBE0 edges for the vibrating glass. The channel is two mirrored halves, whose backs are capped with hydrogen and face each other across a gap.", "check_against_measurements": {"summary": "Barriers for holes were compared with 18 photoemission values from three groups, mostly of simple oxides on GaN. A change of insulator within one group's values was 0.63 eV off, against 1.03 eV for predicting no change, but among the metal oxides alone it was hardly better than predicting no change. Barriers for electrons failed the same check (1.6 eV off, no better than no change), and oxynitrides, the interface's own dipole and the other properties are unchecked.", "properties": {"barrier for holes": {"bar": "missed, with an error in a change of 0.63 eV, where 0.5 was allowed and predicting no change gives 1.03", "least_change_taken_as_resolved": "0.65 eV"}}, "failed": {"barrier for electrons": "an error in a change of 1.63 eV, against a bar of 0.50 and 1.60 for predicting no change"}}, "known_limit": "Against 12 measured cases on GaN and SiC, ten of this method's conduction edges were within about 0.8 eV, as often high as low. MgO's was about 3 eV too low, and that of an oxide of Al and Ti 1.5 eV too high. So a change in the barrier for electrons between insulators was no better than predicting none.", "caveats": ["By our own rule, a cell is partly crystallised if its cations' strongest Bragg peak is over half a perfect crystal's. Glassy ones have 0.15 to 0.4 of it, and some lie between.", "The hybrid's gaps of these glasses can miss those of real films by about 2 eV either way. Silica's is 9.9 eV against a measured 8.9 (Afanas'ev and Stesmans, 2000), and MgO's barriers on GaN are 2.3 eV for holes and 0.1 for electrons, against a measured 1.2 and 2.8 (Supardan and colleagues, 2019)."], "against_photoemission": "This very pair wasn't compared. In the check's Ta₂O₅ on GaN, the insulator's conduction edge over the channel's valence edge is 0.78 eV above one group's measured value, and the barrier for holes is 0.44 eV above one group's measured value. Nitrogen moves the valence edge, and this design may miss by another amount.", "quench_ps": 13.8, "partly_crystallised": false, "strongest_bragg_peak_of_the_cations": 0.276, "barriers_ev": {"electrons": 0.796, "holes": 0.379}, "r2scan_gap_at_one_k_point_ev": 2.085, "largest_force_left_ev_angstrom": 0.082, "structure_from_learned_potential": {"lattice_angstrom": [[9.567, 5.524, 0.0], [-9.567, 5.524, 0.0], [0.0, 0.0, 46.792]], "sites_fractional": [["Ga", 0.9982, 0.4959, 0.6005], ["Ga", 0.1689, 0.8293, 0.5988], ["Ga", 0.9952, 0.9969, 0.5992], ["Ga", 0.1664, 0.3303, 0.6005], ["Ga", 0.3324, 0.6625, 0.6012], ["Ga", 0.3316, 0.1611, 0.6008], ["Ga", 0.4972, 0.4957, 0.5976], ["Ga", 0.6638, 0.827, 0.599], ["Ga", 0.4974, 0.9959, 0.5985], ["Ga", 0.6676, 0.3283, 0.5985], ["Ga", 0.833, 0.6634, 0.5984], ["Ga", 0.8295, 0.1587, 0.5989], ["N", 0.1655, 0.6604, 0.5859], ["N", 0.3319, 0.9973, 0.5847], ["N", 0.165, 0.1635, 0.587], ["N", 0.3304, 0.4958, 0.5856], ["N", 0.4976, 0.828, 0.5863], ["N", 0.4991, 0.3283, 0.5866], ["N", 0.6658, 0.662, 0.5852], ["N", 0.8291, 0.994, 0.585], ["N", 0.666, 0.1615, 0.5848], ["N", 0.8335, 0.4975, 0.5858], ["N", 0.0002, 0.8313, 0.5861], ["N", 0.9977, 0.3279, 0.5871], ["Ga", 0.1668, 0.6657, 0.5444], ["Ga", 0.3332, 1.0, 0.5438], ["Ga", 0.1668, 0.1665, 0.5447], ["Ga", 0.3324, 0.4998, 0.5441], ["Ga", 0.4993, 0.8323, 0.5443], ["Ga", 0.4996, 0.3321, 0.5443], ["Ga", 0.6668, 0.6664, 0.5437], ["Ga", 0.8328, 0.9993, 0.5437], ["Ga", 0.6666, 0.1658, 0.5437], ["Ga", 0.8339, 0.4998, 0.5441], ["Ga", 0.0004, 0.8334, 0.5442], ["Ga", 0.9999, 0.3328, 0.5447], ["N", 0.0, 0.5, 0.5304], ["N", 0.1667, 0.8333, 0.5304], ["N", 0.0, 0.0, 0.5304], ["N", 0.1667, 0.3333, 0.5304], ["N", 0.3333, 0.6667, 0.5304], ["N", 0.3333, 0.1667, 0.5304], ["N", 0.5, 0.5, 0.5304], ["N", 0.6667, 0.8333, 0.5304], ["N", 0.5, 0.0, 0.5304], ["N", 0.6667, 0.3333, 0.5304], ["N", 0.8333, 0.6667, 0.5304], ["N", 0.8333, 0.1667, 0.5304], ["Ga", 0.0, 0.5, 0.4886], ["Ga", 0.1667, 0.8333, 0.4886], ["Ga", 0.0, 0.0, 0.4886], ["Ga", 0.1667, 0.3333, 0.4886], ["Ga", 0.3333, 0.6667, 0.4886], ["Ga", 0.3333, 0.1667, 0.4886], ["Ga", 0.5, 0.5, 0.4886], ["Ga", 0.6667, 0.8333, 0.4886], ["Ga", 0.5, 0.0, 0.4886], ["Ga", 0.6667, 0.3333, 0.4886], ["Ga", 0.8333, 0.6667, 0.4886], ["Ga", 0.8333, 0.1667, 0.4886], ["N", 0.1667, 0.6667, 0.4749], ["N", 0.3333, 1.0, 0.4749], ["N", 0.1667, 0.1667, 0.4749], ["N", 0.3333, 0.5, 0.4749], ["N", 0.5, 0.8333, 0.4749], ["N", 0.5, 0.3333, 0.4749], ["N", 0.6667, 0.6667, 0.4749], ["N", 0.8333, 1.0, 0.4749], ["N", 0.6667, 0.1667, 0.4749], ["N", 0.8333, 0.5, 0.4749], ["N", 0.0, 0.8333, 0.4749], ["N", 1.0, 0.3333, 0.4749], ["Ga", 0.1667, 0.6667, 0.4331], ["Ga", 0.3333, 1.0, 0.4331], ["Ga", 0.1667, 0.1667, 0.4331], ["Ga", 0.3333, 0.5, 0.4331], ["Ga", 0.5, 0.8333, 0.4331], ["Ga", 0.5, 0.3333, 0.4331], ["Ga", 0.6667, 0.6667, 0.4331], ["Ga", 0.8333, 1.0, 0.4331], ["Ga", 0.6667, 0.1667, 0.4331], ["Ga", 0.8333, 0.5, 0.4331], ["Ga", 0.0, 0.8333, 0.4331], ["Ga", 1.0, 0.3333, 0.4331], ["N", 0.0, 0.5, 0.4194], ["N", 0.1667, 0.8333, 0.4194], ["N", 0.0, 0.0, 0.4194], ["N", 0.1667, 0.3333, 0.4194], ["N", 0.3333, 0.6667, 0.4194], ["N", 0.3333, 0.1667, 0.4194], ["N", 0.5, 0.5, 0.4194], ["N", 0.6667, 0.8333, 0.4194], ["N", 0.5, 0.0, 0.4194], ["N", 0.6667, 0.3333, 0.4194], ["N", 0.8333, 0.6667, 0.4194], ["N", 0.8333, 0.1667, 0.4194], ["Ga", 0.0, 0.5, 0.3776], ["Ga", 0.1667, 0.8333, 0.3776], ["Ga", 0.0, 0.0, 0.3776], ["Ga", 0.1667, 0.3333, 0.3776], ["Ga", 0.3333, 0.6667, 0.3776], ["Ga", 0.3333, 0.1667, 0.3776], ["Ga", 0.5, 0.5, 0.3776], ["Ga", 0.6667, 0.8333, 0.3776], ["Ga", 0.5, 0.0, 0.3776], ["Ga", 0.6667, 0.3333, 0.3776], ["Ga", 0.8333, 0.6667, 0.3776], ["Ga", 0.8333, 0.1667, 0.3776], ["N", 0.1667, 0.6667, 0.3639], ["N", 0.3333, 1.0, 0.3639], ["N", 0.1667, 0.1667, 0.3639], ["N", 0.3333, 0.5, 0.3639], ["N", 0.5, 0.8333, 0.3639], ["N", 0.5, 0.3333, 0.3639], ["N", 0.6667, 0.6667, 0.3639], ["N", 0.8333, 1.0, 0.3639], ["N", 0.6667, 0.1667, 0.3639], ["N", 0.8333, 0.5, 0.3639], ["N", 0.0, 0.8333, 0.3639], ["N", 1.0, 0.3333, 0.3639], ["H", 0.3333, 1.0, 0.3421], ["H", 0.1667, 0.1667, 0.3421], ["H", 0.3333, 0.5, 0.3421], ["H", 0.5, 0.8333, 0.3421], ["H", 0.6667, 0.6667, 0.3421], ["H", 0.6667, 0.1667, 0.3421], ["H", 0.8333, 0.5, 0.3421], ["H", 0.0, 0.8333, 0.3421], ["H", 1.0, 0.3333, 0.3421], ["Ga", 0.9941, 0.5002, 0.0004], ["Ga", 0.1622, 0.8314, 0.9996], ["Ga", 0.9996, 0.0055, 0.9998], ["Ga", 0.1651, 0.3382, 0.0015], ["Ga", 0.331, 0.6704, 0.0033], ["Ga", 0.3285, 0.1702, 0.0022], ["Ga", 0.4991, 0.5047, 0.0012], ["Ga", 0.6666, 0.8412, 0.9984], ["Ga", 0.5014, 0.0041, 0.999], ["Ga", 0.6617, 0.3373, 0.9995], ["Ga", 0.8303, 0.6684, 0.9986], ["Ga", 0.8314, 0.1724, 0.0009], ["N", 0.1612, 0.6666, 0.0144], ["N", 0.3308, 0.0006, 0.012], ["N", 0.1633, 0.1696, 0.0149], ["N", 0.3327, 0.5035, 0.0145], ["N", 0.5006, 0.8386, 0.0141], ["N", 0.4969, 0.3368, 0.0147], ["N", 0.6669, 0.6737, 0.0126], ["N", 0.8318, 0.003, 0.0136], ["N", 0.6637, 0.1722, 0.0135], ["N", 0.8277, 0.502, 0.0137], ["N", 0.9981, 0.8364, 0.0123], ["N", 0.9971, 0.3376, 0.0147], ["Ga", 0.1653, 0.6663, 0.0559], ["Ga", 0.3334, 0.9996, 0.0549], ["Ga", 0.1658, 0.1668, 0.056], ["Ga", 0.3334, 0.4999, 0.056], ["Ga", 0.5014, 0.8348, 0.0556], ["Ga", 0.5004, 0.334, 0.0559], ["Ga", 0.6674, 0.6683, 0.0549], ["Ga", 0.833, 1.0, 0.0552], ["Ga", 0.6664, 0.1677, 0.0552], ["Ga", 0.8323, 0.5001, 0.0552], ["Ga", 0.9996, 0.8337, 0.0548], ["Ga", 0.9994, 0.334, 0.0558], ["N", 0.0, 0.5, 0.0692], ["N", 0.1667, 0.8333, 0.0692], ["N", 0.0, 0.0, 0.0692], ["N", 0.1667, 0.3333, 0.0692], ["N", 0.3333, 0.6667, 0.0692], ["N", 0.3333, 0.1667, 0.0692], ["N", 0.5, 0.5, 0.0692], ["N", 0.6667, 0.8333, 0.0692], ["N", 0.5, 0.0, 0.0692], ["N", 0.6667, 0.3333, 0.0692], ["N", 0.8333, 0.6667, 0.0692], ["N", 0.8333, 0.1667, 0.0692], ["Ga", 0.0, 0.5, 0.111], ["Ga", 0.1667, 0.8333, 0.111], ["Ga", 0.0, 0.0, 0.111], ["Ga", 0.1667, 0.3333, 0.111], ["Ga", 0.3333, 0.6667, 0.111], ["Ga", 0.3333, 0.1667, 0.111], ["Ga", 0.5, 0.5, 0.111], ["Ga", 0.6667, 0.8333, 0.111], ["Ga", 0.5, 0.0, 0.111], ["Ga", 0.6667, 0.3333, 0.111], ["Ga", 0.8333, 0.6667, 0.111], ["Ga", 0.8333, 0.1667, 0.111], ["N", 0.1667, 0.6667, 0.1247], ["N", 0.3333, 1.0, 0.1247], ["N", 0.1667, 0.1667, 0.1247], ["N", 0.3333, 0.5, 0.1247], ["N", 0.5, 0.8333, 0.1247], ["N", 0.5, 0.3333, 0.1247], ["N", 0.6667, 0.6667, 0.1247], ["N", 0.8333, 1.0, 0.1247], ["N", 0.6667, 0.1667, 0.1247], ["N", 0.8333, 0.5, 0.1247], ["N", 0.0, 0.8333, 0.1247], ["N", 1.0, 0.3333, 0.1247], ["Ga", 0.1667, 0.6667, 0.1665], ["Ga", 0.3333, 1.0, 0.1665], ["Ga", 0.1667, 0.1667, 0.1665], ["Ga", 0.3333, 0.5, 0.1665], ["Ga", 0.5, 0.8333, 0.1665], ["Ga", 0.5, 0.3333, 0.1665], ["Ga", 0.6667, 0.6667, 0.1665], ["Ga", 0.8333, 1.0, 0.1665], ["Ga", 0.6667, 0.1667, 0.1665], ["Ga", 0.8333, 0.5, 0.1665], ["Ga", 0.0, 0.8333, 0.1665], ["Ga", 1.0, 0.3333, 0.1665], ["N", 0.0, 0.5, 0.1802], ["N", 0.1667, 0.8333, 0.1802], ["N", 0.0, 0.0, 0.1802], ["N", 0.1667, 0.3333, 0.1802], ["N", 0.3333, 0.6667, 0.1802], ["N", 0.3333, 0.1667, 0.1802], ["N", 0.5, 0.5, 0.1802], ["N", 0.6667, 0.8333, 0.1802], ["N", 0.5, 0.0, 0.1802], ["N", 0.6667, 0.3333, 0.1802], ["N", 0.8333, 0.6667, 0.1802], ["N", 0.8333, 0.1667, 0.1802], ["Ga", 0.0, 0.5, 0.222], ["Ga", 0.1667, 0.8333, 0.222], ["Ga", 0.0, 0.0, 0.222], ["Ga", 0.1667, 0.3333, 0.222], ["Ga", 0.3333, 0.6667, 0.222], ["Ga", 0.3333, 0.1667, 0.222], ["Ga", 0.5, 0.5, 0.222], ["Ga", 0.6667, 0.8333, 0.222], ["Ga", 0.5, 0.0, 0.222], ["Ga", 0.6667, 0.3333, 0.222], ["Ga", 0.8333, 0.6667, 0.222], ["Ga", 0.8333, 0.1667, 0.222], ["N", 0.1667, 0.6667, 0.2357], ["N", 0.3333, 1.0, 0.2357], ["N", 0.1667, 0.1667, 0.2357], ["N", 0.3333, 0.5, 0.2357], ["N", 0.5, 0.8333, 0.2357], ["N", 0.5, 0.3333, 0.2357], ["N", 0.6667, 0.6667, 0.2357], ["N", 0.8333, 1.0, 0.2357], ["N", 0.6667, 0.1667, 0.2357], ["N", 0.8333, 0.5, 0.2357], ["N", 0.0, 0.8333, 0.2357], ["N", 1.0, 0.3333, 0.2357], ["H", 0.3333, 1.0, 0.2575], ["H", 0.1667, 0.1667, 0.2575], ["H", 0.3333, 0.5, 0.2575], ["H", 0.5, 0.8333, 0.2575], ["H", 0.6667, 0.6667, 0.2575], ["H", 0.6667, 0.1667, 0.2575], ["H", 0.8333, 0.5, 0.2575], ["H", 0.0, 0.8333, 0.2575], ["H", 1.0, 0.3333, 0.2575], ["N", 0.5599, 0.5093, 0.832], ["O", 0.2409, 0.0326, 0.872], ["Ta", 0.6612, 0.6925, 0.845], ["Ta", 0.0805, 0.5166, 0.7212], ["O", 0.9683, 0.5065, 0.9614], ["O", 0.9796, 0.3092, 0.7357], ["O", 0.5759, 0.8053, 0.8375], ["O", 0.5822, 0.8835, 0.9058], ["Zn", 0.8415, 0.4792, 0.6653], ["Ta", 0.0007, 0.1833, 0.943], ["O", 0.4837, 0.4216, 0.732], ["O", 0.3657, 0.1149, 0.7647], ["O", 0.1504, 0.2515, 0.8061], ["O", 0.5597, 0.0725, 0.7994], ["O", 0.0286, 0.0569, 0.8639], ["Zn", 0.9266, 0.3951, 0.829], ["N", 0.8348, 0.1649, 0.9606], ["O", 0.8133, 0.1253, 0.6391], ["Zn", 0.4701, 0.8997, 0.8192], ["O", 0.3626, 0.6468, 0.9127], ["Ta", 0.0221, 0.8765, 0.8739], ["N", 0.8649, 0.7785, 0.8466], ["Ta", 0.9996, 0.7674, 0.816], ["O", 0.8367, 0.66, 0.9591], ["O", 0.0154, 0.0412, 0.9607], ["O", 0.2848, 0.2351, 0.6991], ["Zn", 0.1659, 0.6631, 0.6573], ["O", 0.9564, 0.9753, 0.6383], ["O", 0.5333, 0.0127, 0.9599], ["O", 0.5566, 0.6218, 0.7724], ["O", 0.4301, 0.9077, 0.8608], ["O", 0.4961, 0.5097, 0.6374], ["O", 0.8422, 0.6488, 0.7934], ["Ta", 0.6577, 0.6302, 0.6622], ["O", 0.1399, 0.9674, 0.6818], ["Zn", 0.7851, 0.2291, 0.7222], ["O", 0.9349, 0.2972, 0.7954], ["Ta", 0.3287, 0.9911, 0.6596], ["Ta", 0.93, 0.6042, 0.9339], ["O", 0.5562, 0.1997, 0.8599], ["Ta", 0.2753, 0.4398, 0.891], ["O", 0.175, 0.3406, 0.6406], ["Ta", 0.5578, 0.1763, 0.7694], ["O", 0.1157, 0.1534, 0.7534], ["O", 0.4987, 0.5875, 0.6874], ["O", 0.6945, 0.3243, 0.7405], ["Ta", 0.807, 0.9662, 0.6649], ["N", 0.4959, 0.0146, 0.6386], ["Ta", 0.1501, 0.6412, 0.7808], ["O", 0.211, 0.6931, 0.738], ["N", 0.503, 0.751, 0.73], ["O", 0.7611, 0.6281, 0.736], ["Ta", 0.4696, 0.7662, 0.8767], ["O", 0.1018, 0.3151, 0.9077], ["O", 0.3423, 0.7539, 0.7944], ["Ta", 0.6778, 0.0249, 0.9361], ["Ta", 0.5148, 0.9115, 0.7132], ["Ta", 0.5742, 0.3501, 0.8285], ["N", 0.6672, 0.999, 0.6856], ["Ta", 0.7864, 0.5102, 0.7621], ["O", 0.655, 0.147, 0.9062], ["Ta", 0.4699, 0.3335, 0.9418], ["O", 0.2488, 0.3138, 0.8615], ["O", 0.3157, 0.5874, 0.8631], ["N", 0.9635, 0.5343, 0.7567], ["O", 0.6246, 0.3457, 0.9604], ["O", 0.3385, 0.6876, 0.9641], ["Ta", 0.2598, 0.7489, 0.9349], ["Ta", 0.7474, 0.3086, 0.8813], ["Ta", 0.0717, 0.3044, 0.7725], ["N", 0.0969, 0.9273, 0.7353], ["O", 0.8301, 0.6633, 0.639], ["Ta", 0.5788, 0.6118, 0.7339], ["O", 0.3505, 0.9123, 0.9127], ["Zn", 0.4985, 0.6716, 0.9446], ["O", 0.9988, 0.4934, 0.6404], ["O", 0.6552, 0.8514, 0.9582], ["O", 0.5967, 0.6796, 0.8816], ["Zn", 0.1687, 0.8235, 0.7156], ["O", 0.1566, 0.7968, 0.9598], ["N", 0.8887, 0.2902, 0.8645], ["O", 0.9714, 0.7806, 0.9076], ["O", 0.0388, 0.5927, 0.8147], ["O", 0.3275, 0.2041, 0.9631], ["N", 0.2022, 0.4953, 0.769], ["O", 0.1404, 0.8185, 0.7829], ["O", 0.527, 0.1751, 0.6848], ["Zn", 0.4988, 0.3216, 0.7003], ["O", 0.4971, 0.5086, 0.9611], ["Zn", 0.9437, 0.1637, 0.8776], ["O", 0.7011, 0.3164, 0.6369], ["Ta", 0.3194, 0.5017, 0.6634], ["O", 0.0984, 0.788, 0.8519], ["N", 0.1773, 0.8309, 0.6393], ["Ta", 0.6525, 0.1548, 0.6606], ["O", 0.3726, 0.2076, 0.8246], ["O", 0.4087, 0.4214, 0.911], ["N", 0.3471, 0.892, 0.6952], ["O", 0.757, 0.4254, 0.8474], ["O", 0.6723, 0.8092, 0.6386], ["Ta", 0.1186, 0.0865, 0.7084], ["Ta", 0.1678, 0.0177, 0.7701], ["O", 0.8072, 0.4605, 0.9087], ["Zn", 0.0089, 0.8388, 0.6516], ["N", 0.0827, 0.9767, 0.8098], ["Ta", 0.4117, 0.0607, 0.8852], ["O", 0.6774, 0.4894, 0.6804], ["O", 0.5971, 0.0645, 0.7409], ["O", 0.3269, 0.1416, 0.6398], ["O", 0.837, 0.3017, 0.6836], ["N", 0.642, 0.3572, 0.7905], ["O", 0.023, 0.609, 0.6945], ["O", 0.8612, 0.0675, 0.913], ["N", 0.3226, 0.6424, 0.6417], ["O", 0.1055, 0.6317, 0.9138], ["Ta", 0.1885, 0.1604, 0.8345], ["O", 0.7763, 0.7984, 0.6851], ["Zn", 0.0139, 0.3422, 0.6633], ["Zn", 0.4085, 0.6643, 0.7677], ["O", 0.4501, 0.2072, 0.9108], ["O", 0.1432, 0.3386, 0.963], ["O", 0.9647, 0.0897, 0.6906], ["N", 0.1819, 0.4743, 0.6923]]}, "structure_after_r2scan": {"lattice_angstrom": [[9.567, 5.524, 0.0], [-9.567, 5.524, 0.0], [0.0, 0.0, 46.792]], "sites_fractional": [["Ga", 0.9997, 0.4963, 0.6007], ["Ga", 0.1708, 0.8305, 0.5986], ["Ga", 0.9967, 0.9977, 0.599], ["Ga", 0.168, 0.3308, 0.6005], ["Ga", 0.3337, 0.6629, 0.6018], ["Ga", 0.3332, 0.1619, 0.6009], ["Ga", 0.4987, 0.4962, 0.5978], ["Ga", 0.6657, 0.8279, 0.5992], ["Ga", 0.4991, 0.9975, 0.5988], ["Ga", 0.6698, 0.3292, 0.5983], ["Ga", 0.8347, 0.6643, 0.5984], ["Ga", 0.8311, 0.1591, 0.5989], ["N", 0.1672, 0.661, 0.5861], ["N", 0.3339, 0.9986, 0.5847], ["N", 0.1666, 0.1641, 0.5869], ["N", 0.3323, 0.4969, 0.5858], ["N", 0.4991, 0.8287, 0.5866], ["N", 0.5007, 0.3292, 0.5866], ["N", 0.6671, 0.6626, 0.5853], ["N", 0.8304, 0.9944, 0.5849], ["N", 0.6678, 0.1622, 0.5848], ["N", 0.8356, 0.4987, 0.5857], ["N", 0.0016, 0.8321, 0.586], ["N", 0.9992, 0.3284, 0.5871], ["Ga", 0.167, 0.6657, 0.5446], ["Ga", 0.3335, 0.0002, 0.5439], ["Ga", 0.167, 0.1667, 0.5447], ["Ga", 0.3326, 0.5, 0.5443], ["Ga", 0.4994, 0.8324, 0.5446], ["Ga", 0.4997, 0.3322, 0.5444], ["Ga", 0.6669, 0.6665, 0.5438], ["Ga", 0.8328, 0.9993, 0.5438], ["Ga", 0.6667, 0.1657, 0.5437], ["Ga", 0.8342, 0.5001, 0.5441], ["Ga", 0.0005, 0.8335, 0.5442], ["Ga", 0.0001, 0.3329, 0.5448], ["N", 0.0, 0.5, 0.5304], ["N", 0.1667, 0.8333, 0.5304], ["N", 0.0, 0.0, 0.5304], ["N", 0.1667, 0.3333, 0.5304], ["N", 0.3333, 0.6667, 0.5304], ["N", 0.3333, 0.1667, 0.5304], ["N", 0.5, 0.5, 0.5304], ["N", 0.6667, 0.8333, 0.5304], ["N", 0.5, 0.0, 0.5304], ["N", 0.6667, 0.3333, 0.5304], ["N", 0.8333, 0.6667, 0.5304], ["N", 0.8333, 0.1667, 0.5304], ["Ga", 0.0, 0.5, 0.4886], ["Ga", 0.1667, 0.8333, 0.4886], ["Ga", 0.0, 0.0, 0.4886], ["Ga", 0.1667, 0.3333, 0.4886], ["Ga", 0.3333, 0.6667, 0.4886], ["Ga", 0.3333, 0.1667, 0.4886], ["Ga", 0.5, 0.5, 0.4886], ["Ga", 0.6667, 0.8333, 0.4886], ["Ga", 0.5, 0.0, 0.4886], ["Ga", 0.6667, 0.3333, 0.4886], ["Ga", 0.8333, 0.6667, 0.4886], ["Ga", 0.8333, 0.1667, 0.4886], ["N", 0.1667, 0.6667, 0.4749], ["N", 0.3333, 1.0, 0.4749], ["N", 0.1667, 0.1667, 0.4749], ["N", 0.3333, 0.5, 0.4749], ["N", 0.5, 0.8333, 0.4749], ["N", 0.5, 0.3333, 0.4749], ["N", 0.6667, 0.6667, 0.4749], ["N", 0.8333, 1.0, 0.4749], ["N", 0.6667, 0.1667, 0.4749], ["N", 0.8333, 0.5, 0.4749], ["N", 0.0, 0.8333, 0.4749], ["N", 1.0, 0.3333, 0.4749], ["Ga", 0.1667, 0.6667, 0.4331], ["Ga", 0.3333, 1.0, 0.4331], ["Ga", 0.1667, 0.1667, 0.4331], ["Ga", 0.3333, 0.5, 0.4331], ["Ga", 0.5, 0.8333, 0.4331], ["Ga", 0.5, 0.3333, 0.4331], ["Ga", 0.6667, 0.6667, 0.4331], ["Ga", 0.8333, 1.0, 0.4331], ["Ga", 0.6667, 0.1667, 0.4331], ["Ga", 0.8333, 0.5, 0.4331], ["Ga", 0.0, 0.8333, 0.4331], ["Ga", 1.0, 0.3333, 0.4331], ["N", 0.0, 0.5, 0.4194], ["N", 0.1667, 0.8333, 0.4194], ["N", 0.0, 0.0, 0.4194], ["N", 0.1667, 0.3333, 0.4194], ["N", 0.3333, 0.6667, 0.4194], ["N", 0.3333, 0.1667, 0.4194], ["N", 0.5, 0.5, 0.4194], ["N", 0.6667, 0.8333, 0.4194], ["N", 0.5, 0.0, 0.4194], ["N", 0.6667, 0.3333, 0.4194], ["N", 0.8333, 0.6667, 0.4194], ["N", 0.8333, 0.1667, 0.4194], ["Ga", 0.0, 0.5, 0.3776], ["Ga", 0.1667, 0.8333, 0.3776], ["Ga", 0.0, 0.0, 0.3776], ["Ga", 0.1667, 0.3333, 0.3776], ["Ga", 0.3333, 0.6667, 0.3776], ["Ga", 0.3333, 0.1667, 0.3776], ["Ga", 0.5, 0.5, 0.3776], ["Ga", 0.6667, 0.8333, 0.3776], ["Ga", 0.5, 0.0, 0.3776], ["Ga", 0.6667, 0.3333, 0.3776], ["Ga", 0.8333, 0.6667, 0.3776], ["Ga", 0.8333, 0.1667, 0.3776], ["N", 0.1667, 0.6667, 0.3639], ["N", 0.3333, 1.0, 0.3639], ["N", 0.1667, 0.1667, 0.3639], ["N", 0.3333, 0.5, 0.3639], ["N", 0.5, 0.8333, 0.3639], ["N", 0.5, 0.3333, 0.3639], ["N", 0.6667, 0.6667, 0.3639], ["N", 0.8333, 1.0, 0.3639], ["N", 0.6667, 0.1667, 0.3639], ["N", 0.8333, 0.5, 0.3639], ["N", 0.0, 0.8333, 0.3639], ["N", 1.0, 0.3333, 0.3639], ["H", 0.3333, 1.0, 0.3421], ["H", 0.1667, 0.1667, 0.3421], ["H", 0.3333, 0.5, 0.3421], ["H", 0.5, 0.8333, 0.3421], ["H", 0.6667, 0.6667, 0.3421], ["H", 0.6667, 0.1667, 0.3421], ["H", 0.8333, 0.5, 0.3421], ["H", 0.0, 0.8333, 0.3421], ["H", 1.0, 0.3333, 0.3421], ["Ga", 0.9967, 0.5009, 0.0003], ["Ga", 0.1659, 0.8321, 0.9991], ["Ga", 0.002, 0.0056, 1.0], ["Ga", 0.167, 0.3383, 0.0017], ["Ga", 0.3336, 0.6707, 0.0031], ["Ga", 0.3311, 0.171, 0.0018], ["Ga", 0.5014, 0.5046, 0.0011], ["Ga", 0.6693, 0.8414, 0.9986], ["Ga", 0.5051, 0.0047, 0.9987], ["Ga", 0.6644, 0.3376, 0.9996], ["Ga", 0.8333, 0.6689, 0.9984], ["Ga", 0.8345, 0.1725, 0.0006], ["N", 0.164, 0.6674, 0.0143], ["N", 0.3341, 0.0016, 0.0118], ["N", 0.1662, 0.1702, 0.015], ["N", 0.335, 0.5038, 0.0145], ["N", 0.5032, 0.8392, 0.0141], ["N", 0.4992, 0.337, 0.0147], ["N", 0.6696, 0.6737, 0.0126], ["N", 0.8344, 0.0034, 0.0138], ["N", 0.6668, 0.1725, 0.0134], ["N", 0.8303, 0.5026, 0.0137], ["N", 0.0015, 0.8368, 0.0123], ["N", 0.9993, 0.3382, 0.0147], ["Ga", 0.1656, 0.6664, 0.0557], ["Ga", 0.3337, 0.9997, 0.0547], ["Ga", 0.1662, 0.1669, 0.056], ["Ga", 0.3336, 0.5, 0.056], ["Ga", 0.5016, 0.835, 0.0555], ["Ga", 0.5004, 0.334, 0.0559], ["Ga", 0.6677, 0.6684, 0.0548], ["Ga", 0.8332, 0.0001, 0.0552], ["Ga", 0.6667, 0.1676, 0.0552], ["Ga", 0.8326, 0.5002, 0.0552], ["Ga", 1.0, 0.8337, 0.0547], ["Ga", 0.9996, 0.334, 0.0558], ["N", 0.0, 0.5, 0.0692], ["N", 0.1667, 0.8333, 0.0692], ["N", 0.0, 0.0, 0.0692], ["N", 0.1667, 0.3333, 0.0692], ["N", 0.3333, 0.6667, 0.0692], ["N", 0.3333, 0.1667, 0.0692], ["N", 0.5, 0.5, 0.0692], ["N", 0.6667, 0.8333, 0.0692], ["N", 0.5, 0.0, 0.0692], ["N", 0.6667, 0.3333, 0.0692], ["N", 0.8333, 0.6667, 0.0692], ["N", 0.8333, 0.1667, 0.0692], ["Ga", 0.0, 0.5, 0.111], ["Ga", 0.1667, 0.8333, 0.111], ["Ga", 0.0, 0.0, 0.111], ["Ga", 0.1667, 0.3333, 0.111], ["Ga", 0.3333, 0.6667, 0.111], ["Ga", 0.3333, 0.1667, 0.111], ["Ga", 0.5, 0.5, 0.111], ["Ga", 0.6667, 0.8333, 0.111], ["Ga", 0.5, 0.0, 0.111], ["Ga", 0.6667, 0.3333, 0.111], ["Ga", 0.8333, 0.6667, 0.111], ["Ga", 0.8333, 0.1667, 0.111], ["N", 0.1667, 0.6667, 0.1247], ["N", 0.3333, 1.0, 0.1247], ["N", 0.1667, 0.1667, 0.1247], ["N", 0.3333, 0.5, 0.1247], ["N", 0.5, 0.8333, 0.1247], ["N", 0.5, 0.3333, 0.1247], ["N", 0.6667, 0.6667, 0.1247], ["N", 0.8333, 1.0, 0.1247], ["N", 0.6667, 0.1667, 0.1247], ["N", 0.8333, 0.5, 0.1247], ["N", 0.0, 0.8333, 0.1247], ["N", 1.0, 0.3333, 0.1247], ["Ga", 0.1667, 0.6667, 0.1665], ["Ga", 0.3333, 1.0, 0.1665], ["Ga", 0.1667, 0.1667, 0.1665], ["Ga", 0.3333, 0.5, 0.1665], ["Ga", 0.5, 0.8333, 0.1665], ["Ga", 0.5, 0.3333, 0.1665], ["Ga", 0.6667, 0.6667, 0.1665], ["Ga", 0.8333, 1.0, 0.1665], ["Ga", 0.6667, 0.1667, 0.1665], ["Ga", 0.8333, 0.5, 0.1665], ["Ga", 0.0, 0.8333, 0.1665], ["Ga", 1.0, 0.3333, 0.1665], ["N", 0.0, 0.5, 0.1802], ["N", 0.1667, 0.8333, 0.1802], ["N", 0.0, 0.0, 0.1802], ["N", 0.1667, 0.3333, 0.1802], ["N", 0.3333, 0.6667, 0.1802], ["N", 0.3333, 0.1667, 0.1802], ["N", 0.5, 0.5, 0.1802], ["N", 0.6667, 0.8333, 0.1802], ["N", 0.5, 0.0, 0.1802], ["N", 0.6667, 0.3333, 0.1802], ["N", 0.8333, 0.6667, 0.1802], ["N", 0.8333, 0.1667, 0.1802], ["Ga", 0.0, 0.5, 0.222], ["Ga", 0.1667, 0.8333, 0.222], ["Ga", 0.0, 0.0, 0.222], ["Ga", 0.1667, 0.3333, 0.222], ["Ga", 0.3333, 0.6667, 0.222], ["Ga", 0.3333, 0.1667, 0.222], ["Ga", 0.5, 0.5, 0.222], ["Ga", 0.6667, 0.8333, 0.222], ["Ga", 0.5, 0.0, 0.222], ["Ga", 0.6667, 0.3333, 0.222], ["Ga", 0.8333, 0.6667, 0.222], ["Ga", 0.8333, 0.1667, 0.222], ["N", 0.1667, 0.6667, 0.2357], ["N", 0.3333, 1.0, 0.2357], ["N", 0.1667, 0.1667, 0.2357], ["N", 0.3333, 0.5, 0.2357], ["N", 0.5, 0.8333, 0.2357], ["N", 0.5, 0.3333, 0.2357], ["N", 0.6667, 0.6667, 0.2357], ["N", 0.8333, 1.0, 0.2357], ["N", 0.6667, 0.1667, 0.2357], ["N", 0.8333, 0.5, 0.2357], ["N", 0.0, 0.8333, 0.2357], ["N", 1.0, 0.3333, 0.2357], ["H", 0.3333, 1.0, 0.2575], ["H", 0.1667, 0.1667, 0.2575], ["H", 0.3333, 0.5, 0.2575], ["H", 0.5, 0.8333, 0.2575], ["H", 0.6667, 0.6667, 0.2575], ["H", 0.6667, 0.1667, 0.2575], ["H", 0.8333, 0.5, 0.2575], ["H", 0.0, 0.8333, 0.2575], ["H", 1.0, 0.3333, 0.2575], ["N", 0.57, 0.5105, 0.8313], ["O", 0.2542, 0.0328, 0.8712], ["Ta", 0.6724, 0.6961, 0.8427], ["Ta", 0.0993, 0.5179, 0.7228], ["O", 0.9757, 0.5079, 0.9614], ["O", 0.9841, 0.3103, 0.7365], ["O", 0.5853, 0.8077, 0.8363], ["O", 0.5915, 0.8811, 0.9059], ["Zn", 0.8442, 0.4788, 0.6647], ["Ta", 0.0073, 0.1826, 0.9429], ["O", 0.4955, 0.4329, 0.7326], ["O", 0.3747, 0.1195, 0.7645], ["O", 0.1655, 0.2541, 0.8054], ["O", 0.5645, 0.0735, 0.7989], ["O", 0.043, 0.0607, 0.8646], ["Zn", 0.9376, 0.3999, 0.83], ["N", 0.8405, 0.1642, 0.9605], ["O", 0.8145, 0.1247, 0.6389], ["Zn", 0.4814, 0.9021, 0.819], ["O", 0.3732, 0.6485, 0.9124], ["Ta", 0.0356, 0.8794, 0.874], ["N", 0.8767, 0.7829, 0.8469], ["Ta", 0.0051, 0.7675, 0.8164], ["O", 0.8443, 0.6613, 0.9591], ["O", 0.0199, 0.0405, 0.961], ["O", 0.2953, 0.2339, 0.7], ["Zn", 0.1694, 0.6675, 0.6574], ["O", 0.9603, 0.9778, 0.6381], ["O", 0.5392, 0.0116, 0.9597], ["O", 0.5685, 0.6374, 0.7716], ["O", 0.4447, 0.9114, 0.8607], ["O", 0.4987, 0.5108, 0.6376], ["O", 0.8459, 0.6527, 0.7937], ["Ta", 0.6623, 0.6341, 0.6622], ["O", 0.1414, 0.9696, 0.6813], ["Zn", 0.7933, 0.2422, 0.7223], ["O", 0.9485, 0.3001, 0.7966], ["Ta", 0.3299, 0.9934, 0.6597], ["Ta", 0.9401, 0.6079, 0.9339], ["O", 0.5678, 0.2022, 0.8598], ["Ta", 0.2856, 0.4407, 0.8906], ["O", 0.1806, 0.3427, 0.6405], ["Ta", 0.5665, 0.1807, 0.7692], ["O", 0.1196, 0.1529, 0.7531], ["O", 0.5042, 0.5891, 0.6876], ["O", 0.6966, 0.3347, 0.7396], ["Ta", 0.8136, 0.9704, 0.6652], ["N", 0.4975, 0.016, 0.6388], ["Ta", 0.1581, 0.6474, 0.7809], ["O", 0.2268, 0.7004, 0.7391], ["N", 0.5147, 0.7623, 0.7287], ["O", 0.7736, 0.6402, 0.7361], ["Ta", 0.4815, 0.7658, 0.8759], ["O", 0.1141, 0.3147, 0.9078], ["O", 0.3484, 0.7527, 0.795], ["Ta", 0.6835, 0.0242, 0.9357], ["Ta", 0.5234, 0.922, 0.713], ["Ta", 0.5858, 0.3519, 0.8284], ["N", 0.6717, 0.0019, 0.6847], ["Ta", 0.7946, 0.5169, 0.7617], ["O", 0.6572, 0.144, 0.9055], ["Ta", 0.4766, 0.3329, 0.9416], ["O", 0.2616, 0.317, 0.8611], ["O", 0.3248, 0.5899, 0.8629], ["N", 0.9723, 0.5413, 0.7561], ["O", 0.629, 0.3433, 0.9607], ["O", 0.3452, 0.6854, 0.964], ["Ta", 0.2688, 0.7483, 0.9347], ["Ta", 0.7572, 0.3113, 0.8814], ["Ta", 0.0799, 0.3049, 0.7726], ["N", 0.1089, 0.9302, 0.7351], ["O", 0.8342, 0.6656, 0.6389], ["Ta", 0.5916, 0.6231, 0.7333], ["O", 0.3579, 0.9119, 0.9126], ["Zn", 0.5076, 0.6719, 0.9441], ["O", 0.0018, 0.4952, 0.6405], ["O", 0.6619, 0.8519, 0.9584], ["O", 0.6066, 0.6809, 0.8794], ["Zn", 0.1698, 0.8171, 0.715], ["O", 0.1648, 0.7973, 0.9595], ["N", 0.9005, 0.2938, 0.8653], ["O", 0.985, 0.7839, 0.9079], ["O", 0.0423, 0.594, 0.8144], ["O", 0.332, 0.2043, 0.9628], ["N", 0.2058, 0.4972, 0.7669], ["O", 0.1467, 0.821, 0.7829], ["O", 0.5371, 0.1823, 0.6851], ["Zn", 0.5101, 0.3277, 0.7017], ["O", 0.5023, 0.5078, 0.9612], ["Zn", 0.9569, 0.167, 0.8775], ["O", 0.7061, 0.3182, 0.6363], ["Ta", 0.3247, 0.5016, 0.6632], ["O", 0.1076, 0.7878, 0.8518], ["N", 0.1808, 0.834, 0.639], ["Ta", 0.656, 0.1568, 0.6604], ["O", 0.3852, 0.2099, 0.8246], ["O", 0.4213, 0.4256, 0.9104], ["N", 0.3542, 0.9013, 0.6953], ["O", 0.7657, 0.4298, 0.8487], ["O", 0.6775, 0.8098, 0.6387], ["Ta", 0.1258, 0.0886, 0.7086], ["Ta", 0.1761, 0.021, 0.77], ["O", 0.8152, 0.4622, 0.9093], ["Zn", 0.0129, 0.8415, 0.6515], ["N", 0.0939, 0.979, 0.8104], ["Ta", 0.4251, 0.0615, 0.8852], ["O", 0.686, 0.4953, 0.6805], ["O", 0.6133, 0.0759, 0.7407], ["O", 0.3323, 0.1464, 0.6399], ["O", 0.8421, 0.3041, 0.6832], ["N", 0.6567, 0.3603, 0.7906], ["O", 0.0481, 0.6159, 0.6952], ["O", 0.868, 0.0697, 0.9129], ["N", 0.3252, 0.6436, 0.6425], ["O", 0.1141, 0.6297, 0.9139], ["Ta", 0.2006, 0.1613, 0.8342], ["O", 0.7775, 0.8005, 0.6856], ["Zn", 0.022, 0.3477, 0.6643], ["Zn", 0.4167, 0.6754, 0.7658], ["O", 0.4557, 0.2064, 0.9108], ["O", 0.1463, 0.3377, 0.9632], ["O", 0.9686, 0.0896, 0.6911], ["N", 0.1884, 0.4656, 0.6933]]}, "definitions": "The barrier for holes is the channel's valence edge less the insulator's, and that for electrons is the insulator's conduction edge less the channel's. By our own rule, the glass's valence edge passes over one filled level for every 20 anions, which in oxides usually puts it 0.2 to 0.7 eV under the highest, and with nitrogen can put it further. Its conduction edge passes over up to as many empty levels that are spread over fewer than ten atoms.", "run_times": ["r²SCAN and HSE06 on the channel's crystal (4 atoms): 11 s on 16 vCPUs (Intel Xeon).", "melt, quench and vibrations of the glass with PET-MAD, 6 runs (106 atoms): 2,419 to 3,362 s each on 4 vCPUs (AMD EPYC).", "r²SCAN relaxation of the glass in the DFT code, 6 runs (106 atoms): 447 to 1,446 s each on 16 vCPUs (Intel Xeon).", "levels of the glass in the DFT code, once with HSE06 and twice with dielectric-dependent PBE0, 6 runs (106 atoms): 379 to 686 s each on 16 vCPUs (Intel Xeon).", "melt and quench of the insulator on the channel with PET-MAD, 10 runs (291 atoms): 920 to 1,784 s each on 16 vCPUs (AMD EPYC, Intel Xeon).", "r²SCAN relaxation of the stack in the DFT code, 10 runs (381 atoms): 364 to 1,590 s each on 16 vCPUs (Intel Xeon)."]}